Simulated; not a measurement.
{"series": "Conductors on both sides of about 12 H atoms per nm²", "what_changes": "the conductor", "about": "These values are gathered from the members' own records, and the series may have further members that aren't given here. A pair of members is compared in the methods that have both. The methods disagree on it if two put it in opposite orders, each by more than any stated margin, and it's otherwise too close to tell if one is within that margin. Signs are counted likewise. A percentage is null where the mean size is within the margin. Agreement between methods doesn't show that they're right.", "quantities": [{"quantity": "the specific resistance at 300 K, in fΩ m²", "methods_and_checks": ["Landauer transmission at zero bias between perfect leads, by plane-wave DFT, with every method on one structure. The value is 1/G − (1/G₁ + 1/G₂)/2, where G₁ and G₂ are the ballistic conductances of the two leads alone. A join with foreign atoms is in the lowest form that was found with the conductors' faces free to rearrange, and not as a process would leave it. Leads of one conductor are aligned or twinned, so their clean join has no ordinary grain boundary and little or no resistance, whereas two conductors' has its own. Its values can differ twofold between nearly tied forms, or between repeats. This method missed its lab check. On sharp joins of 27 pairs of elemental metals, the main method differed from the resistances measured in cold, mostly sputtered multilayers by a factor of 1.8 on average, with 16 too high, and several off by over threefold. A magnet counted by a quarter of the sum of its two spins' resistances. Without the 4 pairs that mix most in those samples the mean factor was 1.6. Where two pairs' measurements differ by over 75%, it ordered them rightly 83% of the time. Through a layer of h-BN it was many orders of magnitude under the one measurement, whose transferred sheet may not have been in clean contact. We found no usable measurement for a conducting liner, a residue or a compound's join."], "members": [{"member": "Cu(111)", "note": "It has 12.0 per nm². From the bottom up, the repeat's layers of atoms around the H are 12 Cu / 12 Cu / 1 H / 12 Cu / 5 H / 11 Cu / 2 H / 12 Cu / 12 Cu, with 2.1, 1.1, 1.0, 1.1, 1.1, 1.1, 1.0 and 2.1 Å between their mean heights. The plane there that the fewest bonds between the leads' atoms cross has 88% as many as in the lower crystal, counting a bond as fading from 2.6 to 2.91 Å. Other forms, in r²SCAN: 0.201 (0.04 J/m² higher) and 0.226 (0.05 J/m² higher).", "r²SCAN": 0.268, "PBEsol": 0.244, "LAK": 0.289}, {"member": "Ir(111)", "note": "It has 12.1 per nm². From the bottom up, the repeat's layers of atoms around the H are 9 Ir / 9 Ir / 7 Ir + 6 H (over 1.1 Å) / 1 H / 9 Ir / 9 Ir, with 2.2, 2.2, 1.4, 0.8 and 2.2 Å between their mean heights. The plane there that the fewest bonds between the leads' atoms cross has 78% as many as in the lower crystal, counting a bond as fading from 2.8 to 3.13 Å. Other forms, in r²SCAN: 0.288 (0.01 J/m² higher) and 0.287 (0.01 J/m² higher).", "r²SCAN": 0.287, "PBEsol": 0.279, "LAK": 0.3, "PBEsol+SOC": 0.311}, {"member": "Mo(110)", "note": "It has 12.5 per nm². From the bottom up, the repeat's layers of atoms around the H are 8 Mo / 8 Mo / 2 H / 7 Mo + 5 H (over 1.6 Å) / 8 Mo / 8 Mo, with 2.2, 1.1, 1.4, 2.0 and 2.2 Å between their mean heights. The plane there that the fewest bonds between the leads' atoms cross has 85% as many as in the lower crystal, counting a bond as fading from 2.81 to 3.14 Å. Other forms, in r²SCAN: 0.363 (0.01 J/m² higher) and 0.347 (0.01 J/m² higher).", "r²SCAN": 0.348, "PBEsol": 0.32, "LAK": 0.385}, {"member": "Rh(111)", "note": "It has 12.4 per nm². From the bottom up, the repeat's layers of atoms around the H are 9 Rh / 9 Rh / 7 H / 9 Rh / 9 Rh, with 2.2, 1.2, 1.2 and 2.2 Å between their mean heights. The plane there that the fewest bonds between the leads' atoms cross has 80% as many as in the lower crystal, counting a bond as fading from 2.77 to 3.09 Å. Other forms, in r²SCAN: 0.0935 (0.00 J/m² higher) and 0.0879 (0.01 J/m² higher).", "r²SCAN": 0.095, "PBEsol": 0.0912, "LAK": 0.101}, {"member": "Ru(0001)", "note": "It has 12.3 per nm². From the bottom up, the repeat's layers of atoms around the H are 9 Ru / 9 Ru / 2 H / 9 Ru / 1 H / 9 Ru / 4 H / 9 Ru / 9 Ru, with 2.1, 1.1, 1.1, 1.1, 1.1, 1.1, 1.1 and 2.1 Å between their mean heights. The plane there that the fewest bonds between the leads' atoms cross has 95% as many as in the lower crystal, counting a bond as fading from 2.72 to 3.04 Å. Other forms, in r²SCAN: 0.134 (0.01 J/m² higher) and 0.111 (0.02 J/m² higher).", "r²SCAN": 0.112, "PBEsol": 0.112, "LAK": 0.114}, {"member": "W(110)", "note": "It has 12.3 per nm². From the bottom up, the repeat's layers of atoms around the H are 8 W / 8 W / 1 H / 7 W + 3 H (over 0.7 Å) / 3 H / 8 W / 8 W, with 2.2, 0.8, 1.4, 0.9, 1.5 and 2.2 Å between their mean heights. The plane there that the fewest bonds between the leads' atoms cross has 88% as many as in the lower crystal, counting a bond as fading from 2.83 to 3.16 Å. Other forms, in r²SCAN: 0.49 (0.04 J/m² higher) and 0.494 (0.05 J/m² higher).", "r²SCAN": 0.471, "PBEsol": 0.433, "LAK": 0.487, "PBEsol+SOC": 0.534}], "agreement": {"margin": 0.02, "all methods": {"on_each_member's_sign": {"agree": 6, "disagree": 0}, "on_each_pair's_order": {"agree": 13, "disagree": 0, "too_close_to_tell": 2}}, "PBEsol against r²SCAN": {"on_each_member's_sign": {"agree": 6, "disagree": 0}, "on_each_pair's_order": {"agree": 13, "disagree": 0, "too_close_to_tell": 2}, "mean_difference": -0.017, "mean_absolute_difference_as_percent_of_the_mean_size": 6.4, "mean_absolute_difference_in_changes_between_members_as_percent_of_their_mean_size": 10.7}, "LAK against r²SCAN": {"on_each_member's_sign": {"agree": 6, "disagree": 0}, "on_each_pair's_order": {"agree": 13, "disagree": 0, "too_close_to_tell": 2}, "mean_difference": 0.0158, "mean_absolute_difference_as_percent_of_the_mean_size": 6.0, "mean_absolute_difference_in_changes_between_members_as_percent_of_their_mean_size": 8.6}, "PBEsol+SOC against r²SCAN": {"on_each_member's_sign": {"agree": 2, "disagree": 0}, "on_each_pair's_order": {"agree": 1, "disagree": 0}, "mean_difference": 0.0435, "mean_absolute_difference_as_percent_of_the_mean_size": 11.5, "mean_absolute_difference_in_changes_between_members_as_percent_of_their_mean_size": 21.2}}}, {"quantity": "the least work of separation that was found, with the foreign atoms free to take either face, in J/m²", "methods_and_checks": ["Plane-wave DFT, at 0 K, with the other methods as single points. A join with foreign atoms is in the lowest form that was found with the conductors' faces free to rearrange, and not as a process would leave it. Leads of one conductor are aligned or twinned, so their clean join has no ordinary grain boundary and little or no resistance, whereas two conductors' has its own. Its values can differ twofold between nearly tied forms, or between repeats. The work of separation is the least that was found for a cut at the join, with the foreign atoms free to take any place on either face, so a fast crack may need more. The leads' atoms only relax after each such move, though that can rebuild a face. None comes from or goes to the bulk on parting, so the faces keep any vacancies of the join. Works of adhesion missed our lab check, on 12 similar pairs, nearly all with Cu. Clean cells at 0 K differed from the measurements, most of which were made hot, by 99% of their size on average (10 too high)."], "members": [{"member": "Cu(111)", "note": "It has 12.0 per nm². From the bottom up, the repeat's layers of atoms around the H are 12 Cu / 12 Cu / 1 H / 12 Cu / 5 H / 11 Cu / 2 H / 12 Cu / 12 Cu, with 2.1, 1.1, 1.0, 1.1, 1.1, 1.1, 1.0 and 2.1 Å between their mean heights. The plane there that the fewest bonds between the leads' atoms cross has 88% as many as in the lower crystal, counting a bond as fading from 2.6 to 2.91 Å.", "r²SCAN": 1.81, "PBEsol": 2.08, "RPBE": 1.16}, {"member": "Ir(111)", "note": "It has 12.1 per nm². From the bottom up, the repeat's layers of atoms around the H are 9 Ir / 9 Ir / 7 Ir + 6 H (over 1.1 Å) / 1 H / 9 Ir / 9 Ir, with 2.2, 2.2, 1.4, 0.8 and 2.2 Å between their mean heights. The plane there that the fewest bonds between the leads' atoms cross has 78% as many as in the lower crystal, counting a bond as fading from 2.8 to 3.13 Å.", "r²SCAN": 3.65, "PBEsol": 3.92, "RPBE": 2.83}, {"member": "Mo(110)", "note": "It has 12.5 per nm². From the bottom up, the repeat's layers of atoms around the H are 8 Mo / 8 Mo / 2 H / 7 Mo + 5 H (over 1.6 Å) / 8 Mo / 8 Mo, with 2.2, 1.1, 1.4, 2.0 and 2.2 Å between their mean heights. The plane there that the fewest bonds between the leads' atoms cross has 85% as many as in the lower crystal, counting a bond as fading from 2.81 to 3.14 Å.", "r²SCAN": 4.2, "PBEsol": 4.53, "RPBE": 3.54}, {"member": "Rh(111)", "note": "It has 12.4 per nm². From the bottom up, the repeat's layers of atoms around the H are 9 Rh / 9 Rh / 7 H / 9 Rh / 9 Rh, with 2.2, 1.2, 1.2 and 2.2 Å between their mean heights. The plane there that the fewest bonds between the leads' atoms cross has 80% as many as in the lower crystal, counting a bond as fading from 2.77 to 3.09 Å.", "r²SCAN": 2.81, "PBEsol": 3.28, "RPBE": 2.18}, {"member": "Ru(0001)", "note": "It has 12.3 per nm². From the bottom up, the repeat's layers of atoms around the H are 9 Ru / 9 Ru / 2 H / 9 Ru / 1 H / 9 Ru / 4 H / 9 Ru / 9 Ru, with 2.1, 1.1, 1.1, 1.1, 1.1, 1.1, 1.1 and 2.1 Å between their mean heights. The plane there that the fewest bonds between the leads' atoms cross has 95% as many as in the lower crystal, counting a bond as fading from 2.72 to 3.04 Å.", "r²SCAN": 3.77, "PBEsol": 4.24, "RPBE": 3.09}, {"member": "W(110)", "note": "It has 12.3 per nm². From the bottom up, the repeat's layers of atoms around the H are 8 W / 8 W / 1 H / 7 W + 3 H (over 0.7 Å) / 3 H / 8 W / 8 W, with 2.2, 0.8, 1.4, 0.9, 1.5 and 2.2 Å between their mean heights. The plane there that the fewest bonds between the leads' atoms cross has 88% as many as in the lower crystal, counting a bond as fading from 2.83 to 3.16 Å.", "r²SCAN": 4.8, "PBEsol": 5.06, "RPBE": 4.07}], "agreement": {"margin": 0.05, "all methods": {"on_each_member's_sign": {"agree": 6, "disagree": 0}, "on_each_pair's_order": {"agree": 15, "disagree": 0}}, "PBEsol against r²SCAN": {"on_each_member's_sign": {"agree": 6, "disagree": 0}, "on_each_pair's_order": {"agree": 15, "disagree": 0}, "mean_difference": 0.345, "mean_absolute_difference_as_percent_of_the_mean_size": 9.8, "mean_absolute_difference_in_changes_between_members_as_percent_of_their_mean_size": 8.9}, "RPBE against r²SCAN": {"on_each_member's_sign": {"agree": 6, "disagree": 0}, "on_each_pair's_order": {"agree": 15, "disagree": 0}, "mean_difference": -0.695, "mean_absolute_difference_as_percent_of_the_mean_size": 19.8, "mean_absolute_difference_in_changes_between_members_as_percent_of_their_mean_size": 6.3}}}]}